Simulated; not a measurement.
{"formula": "UBiSb", "space_group": "P4/nmm", "property": "electric field gradients and quadrupole couplings", "method": {"name": "r²SCAN+rVV10", "program": "dft", "known_error": "In our tests on 74 crystals, none a known magnet or with a U, 83 quadrupole couplings lay typically 10% from the measured ones, but small ones can be far off, and in four salts with nearly degenerate d orbitals Fe's Mössbauer splittings were mostly 1.6 to 3 times too large."}, "notes": ["The gradients are for atoms at rest. Vzz is the tensor's principal value of largest size. A coupling is the size of eQVzz/h, for the isotope's tabulated quadrupole moment Q (Stone, IAEA, INDC(NDS)-0833, 2021, and for Bi arXiv:2503.19488). The gradients are calculated with harder PAW data than usual, which can change the gradients at elements other than Bi by about a tenth.", "Spin–orbit coupling is left out, which can move the gradients at and beside U, Bi and Sb. In our tests it moved some heavy elements' by next to nothing, and Bi's in Bi₂Se₃ by over half.", "The gradients are those of the magnetic state, whose order, uneven filling of the orbitals or slight distortion can give a site a gradient or an asymmetry that the structure's symmetry forbids. Where it makes a site's atoms differ, the largest is given. An NQR line leaves out the hyperfine field of that order, which would split it.", "The remaining notes are on the crystal's structure and ground state.", "A partly filled 5f shell has several states in r²SCAN, and a calculation can end in one that is up to 0.1 eV per atom above the lowest, with another gap and another ranking of the magnetic orders. In our tests, r²SCAN's volumes for metals with moments on uranium ran from 4% too small to 7% too large.", "DFT can miss strong correlation in the 5f bands of uranium, so the real states at the Fermi level may be quite different.", "r²SCAN+rVV10 can give a metal moments that are too large, or that the real one lacks, and can choose the wrong order."], "caution": "Some of these results are doubtful; see the notes after them.", "structure": {"origin_choice": 2, "cell": {"a": 4.417, "c": 8.979}, "sites": [["U", "2c", 0.25, 0.25, 0.2932], ["Bi", "2a", 0.75, 0.25, 0], ["Sb", "2c", 0.25, 0.25, 0.6439]], "relaxed_in": "r²SCAN+rVV10", "starting_structure": "a calculated one from the Materials Project"}, "values": {"sites": {"U": {"Vzz_1e21_V_per_m2": null}, "Bi": {"Vzz_1e21_V_per_m2": -60.7, "asymmetry": 0.1, "Vzz_axis": "along c", "isotope": "209Bi", "quadrupole_coupling_size_MHz": 620, "highest_NQR_line_MHz": 103}, "Sb": {"Vzz_1e21_V_per_m2": 11.6, "asymmetry": 0.66, "isotope": "121Sb", "quadrupole_coupling_size_MHz": 153, "highest_NQR_line_MHz": 42.7}}}, "ground_state": {"method": "r²SCAN+rVV10", "program": "dft", "energy_above_hull_meV_per_atom": 22, "magnetic_order": "antiferromagnetic"}, "notes_on_the_results": {"notes": ["In 10²¹ V/m², Vzz comes out as +8.35 (asymmetry 0.70) at U. That isn't given as a value, since the f shell may be partly filled, and this calculation can't be relied on for which of its orbitals are filled.", "By Löwdin's projections, Bi's p orbital along the axis of Vzz holds 1.22 electrons, and the two across it 0.97 each on average. These counts move charge from anions to cations, so they compare only between sites with like neighbours, and to about 0.03 electron. In our tests such counts followed large changes of a gradient, but not always those of about 10%.", "At Sb, a coarser mesh of k-points may change the gradient by up to a quarter, or by 0.04 × 10²¹ V/m² where it is small.", "The remaining notes are on the crystal's structure and ground state.", "The ground state's moments on uranium are the spins alone, without the orbital moments that spin–orbit coupling brings. The real moments on uranium, and their order, may be quite different, and in many such metals they vanish.", "In its magnetic order, a distortion strains the crystal by up to 1.5% and shifts atoms by up to 0.03 Å, which is averaged out in the structure that is given."]}, "run_times": {"this_property": ["r²SCAN+rVV10 single point with electric field gradients, 2 runs (12 atoms, spin-polarised, 800 eV cutoff): 14 min (252 k-points) and 61 min (500 k-points) on 16 vCPUs (AMD EPYC).", "r²SCAN+rVV10 single point (12 atoms, 252 k-points, spin-polarised): 4.2 min on 16 vCPUs (AMD EPYC).", "Together these used 21 vCPU-hours."]}}